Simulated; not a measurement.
{"series": "Guests making the same hops into vacancies of amorphous Ta₃₉Al₁₄N₄₇, in which only the guest changes", "guest": "Rh", "host": "amorphous Ta₃₉Al₁₄N₄₇", "what": "One Rh atom on a site of Ta, hopping into a vacancy of that site's element beside it. A real glass needn't diffuse by vacancies, which can close up, above all when it's warm.", "method": "Plane-wave PAW DFT in our DFT code, in neutral cells at the host's own lattice, with a Gaussian smearing of 0.1 eV and no vibrational terms. r²SCAN relaxed the atoms to about 0.025 eV/Å, and ran climbing-image elastic bands to 0.06, at the one k-point (¼, ¼, ¼) and without the program's default test that a top has only one unstable direction. Its energies are single points with a search for lower electronic states, on a shifted 2×2×2 mesh, with a smooth cutoff centred on 510 eV, and are extrapolated to no smearing. PBEsol and RPBE have the same structures, scaled to the host's volume in that functional, with no relaxation or search of their own, so a very low barrier can come out negative. They start from r²SCAN's state, or for a foreign guest from V to Ni afresh, with a moment on it.", "search": "The learned potential PET-MAD-S 1.6 tried 24 random vacancies, each with up to three of its nearest like atoms. 22 stayed open at both ends of a hop with a barrier, and each took its easiest such hop. r²SCAN ran 12 of them for the host's own atom, and these are among those that it confirmed. So they aren't a fair sample of all its sites, and probably favour that atom over a guest. A guest starts from that atom's band. The potential also relaxed three bowed paths for it, and r²SCAN ran the lowest that went another way, if that was about as low. Other neighbours' hops, and the vacancy's way back round the guest, weren't tried.", "definitions": "The substitution energy is that of exchanging a host atom for the guest, with both elements as reservoirs. It and the binding count from any lower state to which the host relaxed once its atom was put back (host_settled_by_eV). A vacancy's formation energy is against its own element too. The binding is positive where the guest makes the vacancy cheaper to form. The barrier is the path's top over its start. The activation over the host's own atom is the guest's barrier, less that atom's on the same hop and less the binding. An element's reference is its crystal, relaxed in each functional: face-centred cubic Rh; body-centred cubic Ta. A rate is (kT/h) exp(−barrier/kT), with that prefactor assumed, for a guest that is already at the start. It ignores the hop back, and so is no rate of diffusion. Neighbours lie within 0.45 Å of the sum of the two covalent radii. Charges and volumes are Bader's, and are null where the program warned of unstable basins at or beside the guest, and for Be, whose charges proved erratic. Moments are Hirshfeld's, and in a host that is otherwise no magnet a small one on the cell alone may be an artefact. atoms_near lists those within 3.6 Å of the guest, by their x, y and z from it in Å. band is at the one k-point, and gives each image's distance of the guest from its start in Å, and its energy in eV. Of the other bands, an unfinished one was usually stopped as too high, so its top is no saddle, and one to no well ends under 0.05 eV below its top. band's_warnings are the program's own codes. estimated_change_at_a_relaxed_volume_eV comes from the pressures and the bulk modulus, and isn't included in any value.", "lab_check": "This sort of host hasn't been checked. In metallic glasses, changes between guests in the main method's mean activation over the host's own atom missed those in measured activation energies of diffusion by 105% of their size.", "known_errors": "Sites differ, and one guest's barriers in one host scatter by a median 60% of their mean. A missed path leaves a barrier too high. Twice as many bowed paths from another seed moved 48 barriers by a mean of 0.000 eV (0.0% of their mean size). Going from the one k-point to the mesh moved 1309 barriers of voids and vacancies by a mean of 0.05 eV (5% of their mean size), and a 3×3×3 mesh then moved 16 voids' barriers by a mean of 0.02 eV (1% of their mean size). VASP's r²SCAN, on the same structures, differed from 23 barriers by a mean of 0.005 eV (0.5% of their mean size). The test of a top's order left 13 voids' barriers unchanged, 12 of them in metallic glasses. Three more, in trial cells of nitrides, gave no comparison, as the repeat found a lower start. No larger cell was tried.", "the_host": {"cells": "3 periodic cells with no surface, chosen from four or five for a low energy and no strong Bragg peak, though so small a cell can be partly ordered or demixed. Learned potentials quenched them from the melt (NEP89, under 1 GPa, at about 500 and 600 K/ps; PET-MAD-S 1.6 at about 200 K/ps), with springs to keep hot anions from pairing. The learned PET-MAD-S 1.6 annealed each briefly and kept whichever of 430 or more local disturbances, swaps of unlike atoms among them, lowered it, and r²SCAN relaxed it to about zero stress. Such a glass can still settle further, and a deposited film can be more porous, less pure or crystalline.", "atoms_in_a_cell": {"Al": 16, "N": 52, "Ta": 44}, "in_r²SCAN_without_spin": {"density_g_cm3": 11.05, "one_cell's_rough_bulk_modulus_GPa": 220, "states_at_the_Fermi_level_per_eV_and_atom": 0.23}}, "over_the_hops": {"on_Ta_sites": {"substitution_energy_eV": {"count": 4, "mean": {"r²SCAN": 1.4, "PBEsol": 1.64, "RPBE": 1.28}, "r²SCAN's_range": [0.83, 2.44], "r²SCAN's_standard_error": 0.36, "methods'_agreement_beyond_0.05_eV": {"on_each_member's_sign": {"agree": 4, "disagree": 0}, "on_each_pair's_order": {"agree": 6, "disagree": 0}}}, "binding_to_the_vacancy_eV": {"count": 1, "mean": {"r²SCAN": -0.42, "PBEsol": -0.44, "RPBE": -0.39}, "methods'_agreement_beyond_0.05_eV": {"on_each_member's_sign": {"agree": 1, "disagree": 0}}}, "barrier_eV": {"count": 2, "mean": {"r²SCAN": 1.89, "PBEsol": 1.88, "RPBE": 1.75}, "r²SCAN's_range": [2.07], "r²SCAN's_standard_error": 0.18, "methods'_agreement_beyond_0.05_eV": {"on_each_member's_sign": {"agree": 2, "disagree": 0}, "on_each_pair's_order": {"agree": 0, "disagree": 1}}}, "activation_over_the_host's_own_atom_eV": {"count": 1, "mean": {"PBEsol": 0.46, "RPBE": 0.11}, "methods'_agreement_beyond_0.05_eV": {"on_each_member's_sign": {"agree": 1, "disagree": 0}}}}}, "hops": [{"hop": 1, "cell": 1, "between_sites_of": "Ta", "end_over_start_eV": {"r²SCAN": -0.43, "PBEsol": -0.1, "RPBE": -0.43}, "substitution_energy_eV": {"r²SCAN": 0.83, "PBEsol": 0.89, "RPBE": 0.73}, "binding_to_the_vacancy_eV": {"r²SCAN": -0.42, "PBEsol": -0.44, "RPBE": -0.39}, "activation_over_the_host's_own_atom_eV": {"PBEsol": 0.46, "RPBE": 0.11}, "barrier_of_the_host's_own_atom_eV": {"r²SCAN": 1.95, "PBEsol": 1.96, "RPBE": 1.94}, "vacancy's_formation_energy_with_no_guest_eV": {"r²SCAN": 3.14, "PBEsol": 3.39, "RPBE": 2.72}, "log10_of_the_hop's_rate_per_s": {"100 °C": {"r²SCAN": -10.2, "PBEsol": -13.9, "RPBE": -9.6, "spread": 4.3}, "400 °C": {"r²SCAN": 0.4, "PBEsol": -1.7, "RPBE": 0.7, "spread": 2.4}}, "in_r²SCAN": {"with_no_vacancy": {"distance_from_the_site_Å": 0.3, "neighbours": {"N": {"count": 3, "shortest_Å": 2.09, "mean_Å": 2.2}, "Ta": {"count": 11, "shortest_Å": 2.76, "mean_Å": 3.07}}, "charge_e": -0.31, "volume_Å³": 17.5, "moment_μB": 0.0}, "at_the_start": {"neighbours": {"N": {"count": 2, "shortest_Å": 2.08, "mean_Å": 2.08}, "Ta": {"count": 9, "shortest_Å": 2.64, "mean_Å": 2.99}}, "charge_e": -0.4, "volume_Å³": 18.8, "moment_μB": 0.0, "atoms_near": "N 1.67 -1.24 0.18; N -2.03 0.36 0.29; Ta -1.37 -0.06 2.26; N 0.79 -0.24 -2.64; Ta -0.37 -2.59 1.02; Ta -1.65 2.29 0.54; Ta 2.90 0.47 0.37; Ta -2.57 -1.35 -0.60; Ta 0.92 2.13 1.91; Ta 1.62 -0.83 2.41; Ta 2.38 -1.24 -1.84; N 0.57 0.65 3.20; Ta 0.66 3.19 -0.80; N -2.04 -1.03 -2.46; N 2.44 2.54 0.31"}, "at_the_top": {"neighbours": {"Al": {"count": 1, "shortest_Å": 2.65, "mean_Å": 2.65}, "N": {"count": 4, "shortest_Å": 2.15, "mean_Å": 2.29}, "Ta": {"count": 4, "shortest_Å": 2.73, "mean_Å": 2.85}}, "charge_e": 0.02, "volume_Å³": 19.2, "moment_μB": 0.0}, "moving_most_across_the_top": "the guest", "at_the_end": {"neighbours": {"Al": {"count": 2, "shortest_Å": 2.72, "mean_Å": 2.85}, "N": {"count": 2, "shortest_Å": 2.04, "mean_Å": 2.06}, "Ta": {"count": 6, "shortest_Å": 2.69, "mean_Å": 2.9}}, "charge_e": -0.46, "volume_Å³": 18.7, "moment_μB": 0.0}, "jump_Å": 4.1, "neighbours_left_behind": 10, "other_atoms_that_moved_over_1_Å": [], "band": [[0.0, 0.0], [0.2, 0.12], [0.9, 0.87], [1.9, 1.72], [2.5, 0.78], [3.1, 0.9], [3.8, -0.14], [4.1, -0.45]], "other_bands'_tops_eV": ["1.72"], "moved_with_spin": false, "rise_in_the_cell's_pressure_from_start_to_top_GPa": 0.73, "estimated_change_at_a_relaxed_volume_eV": {"barrier": -0.01}}}, {"hop": 2, "cell": 1, "between_sites_of": "Ta", "no_barrier": "This start is only metastable, as a much lower minimum lies close to it.", "no_binding": "This start is only metastable, as a much lower minimum lies close to it.", "substitution_energy_eV": {"r²SCAN": 1.0, "PBEsol": 1.31, "RPBE": 0.88}, "barrier_of_the_host's_own_atom_eV": {"r²SCAN": 0.77, "PBEsol": 0.67, "RPBE": 0.74}, "vacancy's_formation_energy_with_no_guest_eV": {"r²SCAN": 3.38, "PBEsol": 4.07, "RPBE": 2.87}, "in_r²SCAN": {"with_no_vacancy": {"distance_from_the_site_Å": 0.9, "neighbours": {"Al": {"count": 1, "shortest_Å": 2.44, "mean_Å": 2.44}, "N": {"count": 2, "shortest_Å": 2.04, "mean_Å": 2.05}, "Ta": {"count": 7, "shortest_Å": 2.56, "mean_Å": 3.08}}, "charge_e": -0.49, "volume_Å³": 18.5, "moment_μB": 0.0}, "at_the_start": {"neighbours": {"Al": {"count": 1, "shortest_Å": 2.8, "mean_Å": 2.8}, "N": {"count": 4, "shortest_Å": 2.09, "mean_Å": 2.13}, "Ta": {"count": 5, "shortest_Å": 2.65, "mean_Å": 2.93}}, "charge_e": 0.37, "volume_Å³": 15.9, "moment_μB": 0.0}}}, {"hop": 3, "cell": 2, "between_sites_of": "Ta", "no_binding": "The guest's places with and without the vacancy are 1.9 Å apart, so the difference between two sites would count as binding.", "doubts": ["At the start, the guest lies over 1 Å from its place in the hop of the host's own atom.", "Some of these results are doubtful; see the notes after them."], "barrier_eV": {"r²SCAN": 2.07, "PBEsol": 1.78, "RPBE": 1.83}, "end_over_start_eV": {"r²SCAN": 0.85, "PBEsol": 0.71, "RPBE": 0.62}, "substitution_energy_eV": {"r²SCAN": 1.34, "PBEsol": 1.73, "RPBE": 1.12}, "barrier_of_the_host's_own_atom_eV": {"r²SCAN": 1.05, "PBEsol": 1.41, "RPBE": 1.13}, "vacancy's_formation_energy_with_no_guest_eV": {"r²SCAN": 2.57, "PBEsol": 2.83, "RPBE": 1.99}, "log10_of_the_hop's_rate_per_s": {"100 °C": {"r²SCAN": -15.0, "PBEsol": -11.1, "RPBE": -11.9, "spread": 3.9}, "400 °C": {"r²SCAN": -2.3, "PBEsol": -0.2, "RPBE": -0.6, "spread": 2.1}}, "in_r²SCAN": {"with_no_vacancy": {"distance_from_the_site_Å": 0.7, "neighbours": {"N": {"count": 2, "shortest_Å": 2.02, "mean_Å": 2.12}, "Ta": {"count": 7, "shortest_Å": 2.61, "mean_Å": 3.06}}, "charge_e": -0.13, "volume_Å³": 20.6, "moment_μB": 0.0}, "at_the_start": {"neighbours": {"N": {"count": 4, "shortest_Å": 2.0, "mean_Å": 2.1}, "Ta": {"count": 4, "shortest_Å": 2.72, "mean_Å": 2.82}}, "charge_e": 0.47, "volume_Å³": 16.7, "moment_μB": 0.0, "atoms_near": "N -0.44 -1.86 -0.61; N 0.32 1.97 0.61; N -2.09 0.44 0.09; N 2.11 -0.42 0.14; Ta -1.46 2.28 -0.29; Ta 1.42 -2.26 -0.95; Ta 2.23 0.70 -1.65; Ta 2.04 1.21 1.62; N 1.42 -0.57 2.74; N -1.72 -0.50 2.72; N 0.79 0.82 -3.09; Al 2.43 -1.60 1.59; Ta -3.27 -0.17 1.47"}, "at_the_top": {"neighbours": {"N": {"count": 4, "shortest_Å": 2.0, "mean_Å": 2.12}, "Ta": {"count": 5, "shortest_Å": 2.71, "mean_Å": 3.04}}, "charge_e": 0.64, "volume_Å³": 15.7, "moment_μB": 0.4, "cell's_moment_μB": 0.8, "moment's_size_in_each_method_μB": {"r²SCAN": 0.4, "PBEsol": 0.0, "RPBE": 0.0}, "atoms_near": "N -1.78 0.54 -0.74; N 0.09 -1.75 -1.07; N 0.94 1.82 -0.33; N -1.05 -0.86 1.90; N 1.92 -0.68 1.68; Ta -0.90 2.23 -1.25; Ta -2.70 -0.16 0.81; N 2.80 -0.52 -0.87; Ta 2.73 1.12 0.55; Ta 0.49 -0.66 3.10; Al 0.77 3.18 0.99; Ta 1.79 -2.32 -1.85; Al 3.03 -1.69 0.57; N -1.14 3.31 0.59; Al -1.39 2.28 2.41"}, "moving_most_across_the_top": "the guest", "at_the_end": {"neighbours": {"Al": {"count": 2, "shortest_Å": 2.49, "mean_Å": 2.56}, "N": {"count": 3, "shortest_Å": 2.05, "mean_Å": 2.07}, "Ta": {"count": 5, "shortest_Å": 2.78, "mean_Å": 2.93}}, "charge_e": -0.32, "volume_Å³": 17.6, "moment_μB": 0.0}, "jump_Å": 2.12, "neighbours_left_behind": 4, "other_atoms_that_moved_over_1_Å": [], "band": [[0.0, 0.0], [0.1, 0.1], [0.1, 0.51], [0.1, 0.57], [0.1, 0.57], [0.3, 0.83], [0.7, 1.59], [1.1, 2.12], [1.6, 1.38], [2.0, 1.01], [2.1, 0.92]], "moved_with_spin": false, "rise_in_the_cell's_pressure_from_start_to_top_GPa": 0.39, "estimated_change_at_a_relaxed_volume_eV": {"barrier": 0.01}}, "notes_on_the_results": {"doubts": ["At the end, the guest lies over 1 Å from its place in the hop of the host's own atom."]}}, {"hop": 4, "cell": 3, "between_sites_of": "Ta", "no_barrier": "The guest hardly rests at its start, as its path rises by under 0.05 eV, on the band or in the single points.", "no_binding": "The pair falls from its start with hardly any barrier, so that is no resting place.", "substitution_energy_eV": {"r²SCAN": 2.44, "PBEsol": 2.61, "RPBE": 2.4}, "barrier_of_the_host's_own_atom_eV": {"r²SCAN": 2.09, "PBEsol": 2.01, "RPBE": 1.96}, "vacancy's_formation_energy_with_no_guest_eV": {"r²SCAN": 1.34, "PBEsol": 1.52, "RPBE": 1.1}, "in_r²SCAN": {"with_no_vacancy": {"distance_from_the_site_Å": 0.4, "neighbours": {"N": {"count": 4, "shortest_Å": 2.09, "mean_Å": 2.12}, "Ta": {"count": 8, "shortest_Å": 2.76, "mean_Å": 3.02}}, "charge_e": 0.22, "volume_Å³": 15.7, "moment_μB": 0.0}, "at_the_start": {"neighbours": {"N": {"count": 4, "shortest_Å": 2.06, "mean_Å": 2.15}, "Ta": {"count": 8, "shortest_Å": 2.77, "mean_Å": 3.08}}, "charge_e": null, "moment_μB": 0.0, "atoms_near": "N -0.34 1.64 1.21; N 0.96 0.76 -1.69; N 0.30 -1.80 -1.20; N -1.49 -1.28 1.12; Ta -2.27 1.45 0.66; Ta 2.73 0.81 -0.78; Ta -0.08 -0.72 -2.88; Ta -0.62 -2.96 0.27; Ta 2.31 -1.96 -0.29; Ta 2.09 -0.72 2.28; Ta 1.35 1.70 2.32; Ta -1.85 1.56 -2.52; Al -0.96 -1.91 2.88; N 3.47 -0.48 0.78"}}}], "run_times": ["r²SCAN relaxations and elastic bands in our DFT code, for a hop into a vacancy, 8 runs (111 atoms): 35 to 135 s each on one H200.", "searches for lower electronic states, and single points in r²SCAN, PBEsol and RPBE, in our DFT code, 11 runs (111 to 112 atoms): 40 to 117 s each on one H200.", "a search for paths on the learned potential PET-MAD-S 1.6, 4 runs (111 atoms): 763 to 890 s each on 4 vCPUs (AMD EPYC).", "r²SCAN relaxations in our DFT code, of a guest on the host's site, 4 runs (112 atoms): 232 to 476 s each on 8 vCPUs (AMD EPYC, Intel Xeon).", "searches for lower electronic states, and single points in r²SCAN, PBEsol and RPBE, in our DFT code, 4 runs (112 atoms): 1,358 to 2,141 s each on 16 vCPUs (AMD EPYC, Intel Xeon).", "r²SCAN relaxation of an element's crystal in our DFT code, 2 runs (1 atoms): 9 to 11 s each on 8 vCPUs (AMD EPYC).", "PBEsol relaxation of an element's crystal in our DFT code, 2 runs (1 atoms): 7 to 8 s each on 8 vCPUs (AMD EPYC).", "RPBE relaxation of an element's crystal in our DFT code, 2 runs (1 atoms): 9 s each on 8 vCPUs (AMD EPYC)."]}